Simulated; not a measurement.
{"formula": "C30H36S4", "space_group": "P-1", "property": "spin–orbit splittings at the band edges", "method": {"name": "r²SCAN with spin–orbit coupling", "program": "dft", "known_error": "In our tests on 11 semiconductors with no atom heavier than tellurium, r²SCAN's split-off energies were typically 5% under the measured ones (in Carrier and Wei, arXiv:cond-mat/0403409), while its gaps are usually too narrow, and its spin splittings have had only one test against measurement (Sakano et al., arXiv:1205.3005)."}, "notes": ["The bands, and so the gap, were made self-consistent with spin–orbit coupling, with no atom moved.", "The crystal has an inversion, which with time reversal keeps every level twofold, so no band's spins are split.", "Coordinates of k are in the reciprocal axes of the conventional cell."], "caution": "The crystal's structure or ground state is in some doubt; see the notes after the results.", "structure": {"cell": {"a": 8.942, "b": 8.96, "c": 9.298, "alpha": 81.76, "beta": 72.51, "gamma": 64.97}, "sites": [["C", "2i", 0.0045, 0.0223, 0.261], ["C", "2i", 0.0186, 0.1258, 0.7663], ["C", "2i", 0.0331, 0.7083, 0.7151], ["C", "2i", 0.0937, 0.8135, 0.7561], ["C", "2i", 0.1133, 0.21, 0.334], ["C", "2i", 0.1594, 0.0859, 0.8434], ["C", "2i", 0.176, 0.4549, 0.3421], ["C", "2i", 0.1906, 0.2365, 0.8587], ["C", "2i", 0.2116, 0.2842, 0.3726], ["C", "2i", 0.2857, 0.5038, 0.3767], ["C", "2i", 0.3389, 0.1916, 0.9274], ["C", "2i", 0.3522, 0.2056, 0.4335], ["C", "2i", 0.3849, 0.3343, 0.938], ["C", "2i", 0.4234, 0.0384, 0.4835], ["C", "2i", 0.4678, 0.7213, 0.9894], ["H", "2i", 0.0476, 0.1889, 0.6579], ["H", "2i", 0.0951, 0.5754, 0.7219], ["H", "2i", 0.1027, 0.7858, 0.1658], ["H", "2i", 0.074, 0.3289, 0.9281], ["H", "2i", 0.0733, 0.537, 0.294], ["H", "2i", 0.1267, 0.0311, 0.9551], ["H", "2i", 0.2063, 0.7695, 0.7977], ["H", "2i", 0.2191, 0.2931, 0.7467], ["H", "2i", 0.2789, -0.0067, 0.7789], ["H", "2i", 0.2864, 0.6252, 0.3649], ["H", "2i", 0.2722, 0.4337, 1.0034], ["H", "2i", 0.3089, 0.1377, 0.0403], ["H", "2i", 0.3442, 0.9697, 0.4994], ["H", "2i", 0.3584, 0.8258, 0.0497], ["H", "2i", 0.4192, 0.3862, 0.8246], ["H", "2i", 0.4523, 0.0942, 0.8604], ["H", "2i", 0.4251, 0.624, 0.9885], ["H", "2i", 0.4945, 0.2376, 0.1271], ["S", "2i", 0.173, 0.999, 0.328], ["S", "2i", 0.4362, 0.3444, 0.4483]], "relaxed_in": "r²SCAN+rVV10", "starting_structure": "a measured one from the Crystallography Open Database"}, "values": {"r²SCAN_gap_without_the_coupling_eV": 1.67, "r²SCAN_gap_with_the_coupling_eV": 1.67, "valence_top_at": "zone-boundary point k = (0.5, 0.5, 0.5)", "conduction_bottom_at": "near k = (0.33, 0.12, −0.08)", "valence_spin_splitting_meV": 0, "valence_spin_splitting_coefficient_α_eV_Å": 0, "conduction_spin_splitting_meV": 0, "conduction_spin_splitting_coefficient_α_eV_Å": 0}, "ground_state": {"method": "r²SCAN+rVV10", "program": "dft", "energy_above_hull_meV_per_atom": 114, "magnetic_order": "none"}, "notes_on_the_results": {"notes": ["Without the coupling, neither edge is a threefold level that lies clear of the other bands, so no split-off energy is given.", "The remaining notes are on the crystal's structure and ground state.", "Its volume ends 6% smaller than in the measured structure from which it began. The calculation leaves out thermal and zero-point expansion.", "In our tests on crystals of molecules, so narrow a gap in r²SCAN+rVV10 was typically 25 to 40% narrower than HSE06's, which may itself be too narrow."]}, "run_times": {"this_property": ["r²SCAN single point, 2 runs (70 atoms): 16 s (3×3×3 k-mesh) and 30 s (80 k-points) on 16 vCPUs (Intel Xeon).", "r²SCAN single point with band energies, 3 runs (70 atoms, 3×3×3 k-mesh): from 11 s (bands at 30 k-points) to 46 s (bands at 98 k-points) on 16 vCPUs, summing to 88 s.", "r²SCAN+SOC single point with band energies (70 atoms, 3×3×3 k-mesh, with a search for the band edges over many further k-points): 26 s on 16 vCPUs (AMD EPYC).", "Together these used 43 vCPU-minutes."]}}